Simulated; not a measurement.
{"series": "Co(CH3CH(CH2)NC(CH3)NCH(CH3)CH3)*, on the clean faces of conductors", "what_changes": "the face", "about": "These values are gathered from the members' own records, and the series may have further members that aren't given here. A pair of members is compared in the methods that have both. The methods disagree on it if two put it in opposite orders, each by more than any stated margin, and it's otherwise too close to tell if one is within that margin. Signs are counted likewise. A percentage is null where the mean size is within the margin. Agreement between methods doesn't show that they're right.", "quantities": [{"quantity": "the energy of Co(solid) + 8 CH4(g) + 2 NH3(g) → Co(CH3CH(CH2)NC(CH3)NCH(CH3)CH3)* + 11 H2(g), in eV", "methods_and_checks": ["Plane-wave PAW DFT. rev-vdW-DF2 made the structures and vibrations, from starts that learned potentials proposed, and r²SCAN+rVV10, optB88-vdW and RPBE are single points on those structures. optB88-vdW is close kin to rev-vdW-DF2, so their agreement shows little, and RPBE has no dispersion, so it binds large fragments too weakly. A star marks what is adsorbed. Each fragment is alone in its cell on a clean face, where a film that grows is crowded and rough. Energies are electronic, with no zero-point energy unless they say so. Against 9 binding energies of H, O and small molecules on Ru, Rh and Ir, derived from measurements, the mean absolute error was 0.33 eV (29% of the mean size) in rev-vdW-DF2, 0.49 (43%) in r²SCAN+rVV10, 0.33 (29%) in optB88-vdW and 0.29 (25%) in RPBE. In rev-vdW-DF2, all of them were too strong. RPBE's error is mostly that of NH₃ and two alkanes, which it binds too weakly or not at all. In rev-vdW-DF2, 7 differences between them of over 0.2 eV (0.61 on average) were 25% off, and 100% had the right sign. So rev-vdW-DF2 missed our pass mark (0.2 eV and 25%, with differences under 50% off and 85% right in sign). Trends between faces are barely tested. No measured case had a halogen, a precursor or a large ligand, or was on Mo or a compound. In all 26 whole reactions that were checked against tabulated enthalpies (of metal halides, carbonyls and RuO₄), all four methods put the way from the gaseous precursor to the film too far uphill, by a mean 1.6 to 1.9 eV a molecule (47% to 57% of the mean size). Their spread doesn't show this error, and how it's shared among the steps is unknown."], "members": [{"member": "Co(0001)", "note": "It changes the cell's moment by +1.1 μB in rev-vdW-DF2, but by +3.1 in r²SCAN+rVV10, so their magnetic states may differ.", "rev-vdW-DF2": 6.74, "r²SCAN+rVV10": 7.29, "optB88-vdW": 6.58, "RPBE": 10.43}, {"member": "CoAl(110)", "note": "It has a moment, but r²SCAN+rVV10 would make the whole slab a magnet. So that method ran without spin, and its energy includes rev-vdW-DF2's change with spin, of -0.38 eV. It had the program's warning on its electronic state: unconfirmed state. The solid metal has r²SCAN+rVV10's own change with spin, which is larger than rev-vdW-DF2's. So no energy against it is given in that method where the surface takes rev-vdW-DF2's.", "rev-vdW-DF2": 6.5, "optB88-vdW": 6.33, "RPBE": 9.43}, {"member": "CoSi(100)", "note": "It has a moment, but r²SCAN+rVV10 would make the whole slab a magnet. So that method ran without spin, and its energy includes rev-vdW-DF2's change with spin, of -0.00 eV.", "rev-vdW-DF2": 5.68, "r²SCAN+rVV10": 6.6, "optB88-vdW": 5.52, "RPBE": 9.0}], "agreement": {"margin": 0.05, "all methods but RPBE": {"on_each_member's_sign": {"agree": 3, "disagree": 0}, "on_each_pair's_order": {"agree": 3, "disagree": 0}}, "all methods": {"on_each_member's_sign": {"agree": 3, "disagree": 0}, "on_each_pair's_order": {"agree": 3, "disagree": 0}}, "optB88-vdW against rev-vdW-DF2": {"on_each_member's_sign": {"agree": 3, "disagree": 0}, "on_each_pair's_order": {"agree": 3, "disagree": 0}, "mean_difference": -0.163, "mean_absolute_difference_as_percent_of_the_mean_size": 2.6, "mean_absolute_difference_in_changes_between_members_as_percent_of_their_mean_size": 0.9}, "r²SCAN+rVV10 against rev-vdW-DF2": {"on_each_member's_sign": {"agree": 2, "disagree": 0}, "on_each_pair's_order": {"agree": 1, "disagree": 0}, "mean_difference": 0.735, "mean_absolute_difference_as_percent_of_the_mean_size": 11.8, "mean_absolute_difference_in_changes_between_members_as_percent_of_their_mean_size": 34.9}, "RPBE against rev-vdW-DF2": {"on_each_member's_sign": {"agree": 3, "disagree": 0}, "on_each_pair's_order": {"agree": 3, "disagree": 0}, "mean_difference": 3.31, "mean_absolute_difference_as_percent_of_the_mean_size": 52.5, "mean_absolute_difference_in_changes_between_members_as_percent_of_their_mean_size": 71.7}}}]}